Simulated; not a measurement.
{"formula": "LaTa7O19", "space_group": "P-6c2", "property": "dielectric response", "method": {"name": "r²SCAN perturbation theory, at 0 K", "program": "dft", "known_error": "In our tests against measurements, in r²SCAN, electronic permittivities over 5, in transition metals' compounds, were typically 16% too high (12 crystals), and static ones from 20 to 40 were 16% off (20, mostly measured at room temperature)."}, "notes": ["The indices and the reflectance, at normal incidence, hold well below the gap and above the vibrations, and the polarisability is by Clausius and Mossotti's relation. A single permittivity is a mean over directions, and the single index and the reflectance follow from the mean electronic permittivity. The principal indices are listed lowest first, and the birefringence is their spread.", "Tensors have x along a and y in the plane of a and b, and a Born tensor is that of the atom at its site's listed position, with a row for each direction of the field. An element's sites are numbered in the structure's order.", "The listed frequencies are harmonic, at Γ and transverse, with each degenerate set given once. Stability away from Γ wasn't calculated.", "The static permittivity is for a cell that keeps its shape, so it leaves out any part from a piezoelectric strain.", "The values leave out spin–orbit coupling.", "The remaining notes are on the crystal's structure and ground state.", "In a wide-gap oxide of Ti, V, Nb, Ta, Mo or W, the gap in r²SCAN is typically 0 to 15% below the measured edge of absorption, by our tests.", "With spin–orbit coupling a gap in r²SCAN is usually too narrow, so it needn't be nearer the real one than the gap without."], "caution": "Some of these results are doubtful; see the notes after them.", "structure": {"cell": {"a": 6.243, "c": 20.029}, "sites": [["La", "2a", 0, 0, 0], ["Ta", "2c", "1/3", "2/3", 0], ["Ta", "12l", 0.0265, 0.3351, 0.1563], ["O", "4g", 0, 0, 0.1327], ["O", "4h", "1/3", "2/3", 0.1681], ["O", "6k", 0.0425, 0.2905, 0.25], ["O", "12l", 0.0977, 0.3888, 0.0575], ["O", "12l", 0.4206, 0.0877, 0.6538]], "relaxed_in": "r²SCAN", "starting_structure": "a calculated one from the Materials Project"}, "values": {"static_permittivity": 39.0, "electronic_permittivity": 5.12, "ionic_permittivity": 33.9, "refractive_index": 2.26, "principal_refractive_indices": [2.24, 2.24, 2.31], "birefringence": 0.07, "reflectance_below_the_gap": 0.15, "electronic_polarisability_Å3_per_formula_unit": 46.7, "static_permittivity_tensor": [[34.0, 0, 0], [0, 34.0, 0], [0, 0, 49.0]], "electronic_permittivity_tensor": [[5.02, 0, 0], [0, 5.02, 0], [0, 0, 5.34]], "born_charges_e": [{"site": "La", "mean": 4.33, "tensor": [[4.11, 0, 0], [0, 4.11, 0], [0, 0, 4.76]]}, {"site": "Ta1", "mean": 7.39, "tensor": [[6.35, 0, 0], [0, 6.35, 0], [0, 0, 9.46]]}, {"site": "Ta2", "mean": 7.28, "tensor": [[6.75, 0.2, -0.56], [0.21, 7.51, -0.29], [0.11, -0.49, 7.58]]}, {"site": "O1", "mean": -2.84, "tensor": [[-3.3, 0.16, 0], [-0.16, -3.3, 0], [0, 0, -1.91]]}, {"site": "O2", "mean": -2.83, "tensor": [[-3.58, -0.3, 0], [0.3, -3.58, 0], [0, 0, -1.33]]}, {"site": "O3", "mean": -2.88, "tensor": [[-1.11, -0.08, 0], [0, -1.28, 0], [0, 0, -6.24]]}, {"site": "O4", "mean": -3.04, "tensor": [[-1.32, -0.35, 0.93], [-0.26, -3.13, 0.85], [0.93, 1.16, -4.67]]}, {"site": "O5", "mean": -2.87, "tensor": [[-4.39, 1.35, -0.12], [1.49, -3.14, -0.03], [0.06, -0.12, -1.08]]}], "infrared_active_frequencies_cm-1": [49, 95, 104, 151, 155, 156, 159, 177, 182, 190, 206, 221, 223, 233, 259, 267, 270, 298, 309, 312, 324, 339, 346, 352, 355, 399, 412, 437, 466, 488, 490, 528, 566, 610, 618, 662, 668, 871, 873, 939], "permittivity_that_each_adds": [0.09, 1.71, 1.94, 0.19, 4.94, 0.08, 0.99, 1.81, 5.86, 0.4, 0.16, 1.09, 0.56, 0.06, 0.97, 3.46, 4.39, 0.07, 0.09, 0.06, 0.05, 0.45, 0.3, 0.1, 0.19, 0.03, 1.08, 0.21, 0.03, 1.03, 0.09, 0.8, 0.32, 0.03, 0.0, 0.07, 0.01, 0.07, 0.02, 0.08], "other_optical_frequencies_cm-1": [42, 56, 83, 95, 99, 104, 126, 135, 154, 157, 161, 161, 163, 169, 189, 198, 198, 219, 221, 223, 227, 228, 233, 239, 244, 245, 276, 285, 306, 315, 321, 322, 342, 345, 352, 356, 389, 392, 404, 418, 424, 435, 441, 462, 466, 466, 474, 476, 488, 530, 569, 572, 576, 621, 624, 626, 643, 643, 695, 700, 769, 854, 854, 915, 917, 991], "highest_polar_longitudinal_frequency_cm-1": 991}, "ground_state": {"method": "r²SCAN", "program": "dft", "energy_above_hull_meV_per_atom": 0, "magnetic_order": "none"}, "notes_on_the_results": {"notes": ["The k-mesh may be coarse for the vibrations. It wasn't refined further, since a small error in their forces would change the static permittivity by under 4%.", "Of the 33.9 that the ions add to the mean permittivity, 5.86 comes from the vibration at 182 cm⁻¹ (kinetic energy 43% O, 30% Ta and 27% La), 4.94 from that at 155 cm⁻¹ (45% Ta, 30% O and 25% La) and 4.39 from that at 270 cm⁻¹ (53% Ta and 46% O). The lowest vibration that adds 0.1 or more is at 95 cm⁻¹ (53% Ta and 40% La), and adds 1.71. The polar vibrations' mean frequency, weighted by what each adds and taken over inverse squares, is 178 cm⁻¹.", "The lowest optical vibration's kinetic energy is 84% Ta and 10% O, and the highest one's 96% O.", "The stiffness against its softest strain is too small, or too uncertain, to tell whether the structure is mechanically stable.", "The remaining notes are on the crystal's structure and ground state.", "The ground state's band edges weren't searched for again with spin–orbit coupling, so its gap with that may be too wide."]}, "run_times": {"this_property": ["r²SCAN DFPT Γ-point phonons, permittivity and Born charges with their ground state (54 atoms, 32 k-points, further k-points of its own for the field's response): 11 s on one H100 GPU."]}}